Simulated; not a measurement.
{"formula": "CuNbO3", "space_group": "P2_1/c", "property": "point defect", "of": {"defect": "Nb vacancy"}, "method": {"name": "HSE06 supercell at one k-point, with the atoms held where r²SCAN left them after a search in PBEsol, and corrected for its size", "program": "VASP 6.6.1, with our DFT code for the band gap and the permittivities, and pydefect 0.10.1 for the correction"}, "notes": ["The remaining notes are on the crystal's structure and ground state.", "A real form can lie above another if it is made at high pressure or temperature. DFT can also misrank two forms, as r²SCAN puts rutile above anatase, and hcp Co above bcc.", "r²SCAN binds monovalent Cu in oxides too weakly against divalent Cu and the metal, by about 0.1 eV for each Cu atom in our test against measurement. So it makes Cu₂O unstable against CuO and Cu, though the real one is stable.", "r²SCAN puts Cu's and Ag's filled d levels too high, so such a compound's gap is typically 0.8 to 1.5 eV too narrow, and can close."], "caution": "Some of these results are doubtful; see the notes after them.", "values": {"stable_charges": null, "transition_levels": null}, "structure": {"cell": {"a": 5.65, "b": 5.115, "c": 7.685, "beta": 95.35}, "sites": [["Cu", "4e", 0.2403, 0.2303, 0.0025], ["Nb", "4e", 0.2584, 0.732, 0.2815], ["O", "4e", 0.0527, 0.0646, 0.8079], ["O", "4e", 0.247, 0.6215, 0.0056], ["O", "4e", 0.437, 0.0549, 0.1917]], "relaxed_in": "r²SCAN", "starting_structure": "a measured one from the Crystallography Open Database"}, "ground_state": {"method": "r²SCAN", "program": "our DFT code", "energy_above_hull_meV_per_atom": 73, "magnetic_order": "none"}, "notes_on_the_results": {"notes": ["Charges from +3 to −5 were calculated, in a supercell of 80 atoms whose images lie 10.2 Å apart. There, at one mean-value k-point, away from Γ, VASP relaxed 66 defect structures with PBEsol, and then, with r²SCAN, the best at each charge that the defect held. A relaxation stops, often at its first step in the second functional, once it is predicted to gain under 4 meV more in the first or 8 meV in the second, and that gain is counted. One that runs out of steps may have up to 50 meV left. The size correction (after Kumagai and Oba) uses a static permittivity of 35 to 54 by axis. Of two sites it is on the one that is lowest at a charge of −5, by 0.00 eV in PBEsol. Its other charges were started only there, and on another site its levels may differ.", "VASP then ran HSE06 on eight of the defect's structures and on the perfect cell, with the atoms held. Those are the states that were stable in r²SCAN or might become so, and the hybrid hasn't tested any other charge. The valence-band top is the perfect cell's highest level, moved by r²SCAN's step from its k-point to the true top, and the gap of 1.8 eV is HSE06's by our DFT code.", "Its levels in HSE06 aren't settled, since not every run finished soundly.", "Counting from the valence-band top, the study from r²SCAN's energies, in the same gap, has (0/−1) not settled; (−1/−4) unsettled at 0.58 eV; (−4/−5) at 1.47 eV. Not all of that study's levels are settled.", "These further numbers aren't settled. By HSE06's own states, at +2, 0, −1, −2, −4 and −5, (−2/−4) lies 0.48 eV above the valence-band top, and (−4/−5) lies 0.03 eV below the conduction-band bottom.", "The remaining notes are on the crystal's structure and ground state.", "The crystal's relaxation began in space group Pc with 20 atoms in the primitive cell, and ended within 0.03 Å of the higher symmetry of space group P2_1/c.", "Another structure of this formula, a measured one (COD 1530352) in space group C2/m, lies 41 meV per atom below the crystal."], "on_the_method": {"known_error": "This sort of defect wasn't checked systematically, but donors' levels deeper than 0.1 eV were 0.3 eV from measured ones on average, and anion vacancies' 0.5 eV."}}, "run_times": {"this_property": ["Our DFT code, r²SCAN single point (20 atoms, 48 k-points): 16 s on 4 vCPUs (Intel Xeon).", "Our DFT code, r²SCAN single point (20 atoms, 168 k-points): 8 s on 16 vCPUs (AMD EPYC).", "Our DFT code, HSE06 single point with band energies (20 atoms, 72 k-points, bands at 4 k-points): 2.9 min on 16 vCPUs (Intel Xeon).", "Our DFT code, r²SCAN single point with band energies (20 atoms, 80 k-points, bands at 4 k-points): 19 s on 4 vCPUs (Intel Xeon).", "Our DFT code, r²SCAN DFPT Γ-point phonons, permittivity and Born charges with their ground state (20 atoms, 96 k-points, further k-points of its own for the field's response): 1.9 min on 16 vCPUs (AMD EPYC).", "pydefect, finite-size charge corrections, 84 runs: 1 to 4 s each on 4 vCPUs, summing to 3.2 min.", "Its runs, timed or not, include those on the perfect crystal, and the semilocal search for the defect's structures."]}}